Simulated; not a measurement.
{"formula": "Hf2ReRh", "space_group": "Fm-3m", "property": "Bader charges", "method": {"name": "r²SCAN, with Bader's analysis of the density", "program": "our DFT code", "known_error": "In our tests on over 100 crystals, our DFT code's and VASP's mean charges of an element differed by 0.01 e in the median, and by about 0.3 e at most, in perchlorates, where our DFT code's match a calculation with all the electrons."}, "notes": ["A Bader charge is not an oxidation state: in a salt it's usually smaller, and in an alloy it also counts how the atoms share the space.", "Our own script averages the atoms' charges, and gives any maximum of the density on a bond between two like atoms of a non-metal or metalloid to those atoms.", "Electrons between the atoms, as in an electride, count as an atom's unless the density has a maximum there.", "The values leave out spin–orbit coupling."], "structure": {"cell": {"a": 6.508}, "sites": [["Hf", "8c", 0.25, 0.25, 0.25], ["Re", "4a", 0, 0, 0], ["Rh", "4b", 0.5, 0.5, 0.5]], "relaxed_in": "r²SCAN", "starting_structure": "a calculated one from the Materials Project"}, "values": {"mean_charges_e": {"Hf": 1.58, "Re": -1.72, "Rh": -1.43}, "mean_basin_volumes_Å3": {"Hf": 12.8, "Re": 23.2, "Rh": 20.1}}, "ground_state": {"method": "r²SCAN", "program": "our DFT code", "energy_above_hull_meV_per_atom": 25, "magnetic_order": "none"}, "notes_on_the_results": {"notes": ["The remaining notes are on the crystal's structure and ground state.", "The crystal lies 25 meV per atom above another structure of this formula, one from Alexandria in space group P4/mmm."]}, "run_times": {"this_property": ["Our DFT code, r²SCAN single point with Bader charges (4 atoms, 15×15×15 k-mesh): 18 s on 4 vCPUs (Intel Xeon)."]}}